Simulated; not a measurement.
{"step": "Ge• + H₂O → Ge–OH + H", "site": "a dangling bond on Ge, backed by two Ge and one O", "place": "0.4 Å into the Ge from interface 2, the lower (001) face of Ge under HfO₂", "stack": "HfO₂ on Ge(001)", "series": ["a molecule that passivates one dangling bond and frees an H atom (at H105, a dangling bond on Ge, backed by two Ge and one O) in a stack of HfO₂ on Ge(001), by the molecule", "the step X• + H₂O → X–OH + H (X is the site's own atom), at the dangling bonds in a stack of HfO₂ on Ge(001)"], "model": "The clean cell has 215 atoms and is 11.4 × 11.4 Å in the plane. It repeats 15 Å of Ge and 13 Å of amorphous HfO₂, with no vacuum. The cell is a periodic stack of 15 Å of Ge(001), at its own r²SCAN lattice in the plane, and 13 Å of amorphous HfO₂, of about 10.0 g/cm³. The channel's two faces have 24 Ge–O and 4 Ge–H bonds, and 2 Ge–Ge between their own atoms. The film has just enough oxygen to close every shell. The learned potentials NEP89 and PET-MAD melted the film and cooled it over about 160 ps, with restraints that kept the faces' chosen bonds, the layers and a small dipole, and kept it from crystallising. It was chosen from several such quenches for a clean gap and a weak field in the channel, in r²SCAN. r²SCAN made and undid 12 defects in it, to let it settle, and relaxed its atoms and its period. A real interface has many local structures, and this is only one model.", "method": "Plane-wave PAW DFT in our DFT code, with waves that fade out about a cutoff of 510 eV and end at 561, the one k-point (¼, ¼, ¼) and 0.01 eV of Gaussian smearing. A model of springs sketched routes for this step, with its possible partners and the sides from which they meet. PET-MAD and another learned potential followed those, and proposed 8 routes. The meta-GGA r²SCAN took a single point at each one's top, and relaxed the ends of the lowest 5, with all atoms free in a fixed lattice. It ran a climbing-image nudged elastic band of five inner images on 3 of them, and the one with about the lowest top is given, with a preference for the named bonds and for low ends. The screened hybrid HSE06 then relaxed that route's ends and band again. The values in the double range-separated hybrid HISS and the long-range corrected hybrid LC-ωPBE are single points on HSE06's structures. The values in r²SCAN+rVV10 and the GGA RPBE are single points on r²SCAN's structures. The periodic images of each stage's fitted dipole are removed by this study's own model of layered dielectrics. Every functional's start, top and end were solved with a search for lower electronic states. This is one step at one site of one model, and another mechanism can be lower. The energies have no vibrations, tunnelling or temperature.", "known_errors": "Against 10 measured activation energies of H₂'s reaction with dangling bonds and of the H's loss, with zero-point terms, HSE06 was 0.35 eV off on average (16% of their size). That missed our marks, but beat predicting no change between like cases. The others' mean misses were: HISS 0.36 eV (17%), r²SCAN 0.39 eV (18%). At the Si and Ge of a channel, its barriers counted from H₂ in the gas were on average 0.33 eV too low (21%), and its energies to free an H atom 0.48 eV too high (18%). Some of the measured barriers count from H₂ dissolved in the oxide, which could move that first error by 0.1 eV (6%) either way. Those are all in Si, SiGe, SiC or SiO₂, and no other material's, passivant's or step's energy was checked. In 162 cases drawn at random, a wider search from another seed found a top over 0.1 eV lower in r²SCAN for 11, by up to 1.05 eV (65% of its barrier). In 124 cases, VASP's r²SCAN barrier on the same structures differed by 0.01 eV on average (0.9%). A site alone was relaxed once from the clean stack's structure, with no search for lower forms. ", "notes": ["In HSE06 and r²SCAN the start reacted as it relaxed, so it was relaxed again with Ge3–O216 held apart, at about a learned potential's distance. It is no minimum, and energies that count from it depend on that distance.", "In HSE06 and r²SCAN the H that is given off ends bonded to Ge11, and not as a free atom.", "In HSE06 and r²SCAN an atom over 5 Å away moves by over 0.4 Å between the ends, so the energies may include a change in the stack itself.", "In HSE06 the path from the end has to climb at least 1.28 eV out of a well past the top, which is more than its barrier. So no rate is given that way.", "In HSE06 the path passes a well of at least 1.28 eV, so it is more than one step, and only one of its tops was climbed.", "In HSE06 the path dips at least 1.28 eV under its start on that side of the top, so the barrier from that dip is higher.", "In r²SCAN the path from the end has to climb at least 1.21 eV out of a well past the top, which is more than its barrier. So no rate is given that way.", "In r²SCAN the path passes a well of at least 1.21 eV, so it is more than one step, and only one of its tops was climbed.", "In r²SCAN the path dips at least 1.21 eV under its start on that side of the top, so the barrier from that dip is higher.", "The two paths differ in whether O102–Hf162, Hf119–O190, O125–Hf166, Hf128–O196, O130–Hf197, Hf131–O143, O150–Hf202, O151–Hf177, O95–Hf177, O115–Hf197 and Hf131–O198 change, so some of the functionals' spread may come from that."], "conventions": "The reaction energy is the end's less the start's. Each is this route's own local minimum, with the reactants or the products side by side, and their lowest form can lie well under it. Atoms keep their numbers in the clean stack, but for added ones and the site's own H, which follow those, and z runs across the layers. Each near atom is given in one periodic image, so a bond may cross the cell's edge. An IAO charge is an atom's charge in our DFT code's intrinsic atomic orbitals.", "bonds_in_HSE06": {"broken": ["Ge3–Ge11", "O102–Hf162", "O108–Hf185", "Hf119–O125", "Hf119–O190", "O125–Hf166", "Hf128–O196", "O130–Hf197", "Hf131–O143", "O150–Hf202", "O151–Hf177", "Hf153–O198", "O216–H218"], "formed": ["Ge3–O216", "Ge11–H218", "O95–Hf177", "O115–Hf197", "Hf131–O198", "Hf185–O216"]}, "barrier_eV": {"HSE06": 0.79, "HISS": 0.83, "LC-ωPBE": 0.79, "r²SCAN": 0.79, "r²SCAN+rVV10": 0.78, "RPBE": 0.75}, "reverse_barrier_eV": {"HSE06": 0.32, "HISS": 0.41, "LC-ωPBE": 0.47, "r²SCAN": 0.24, "r²SCAN+rVV10": 0.23, "RPBE": 0.21}, "reaction_energy_eV": {"HSE06": 0.47, "HISS": 0.42, "LC-ωPBE": 0.32, "r²SCAN": 0.55, "r²SCAN+rVV10": 0.55, "RPBE": 0.54}, "eV over the neutral dangling bond alone and H₂O in the gas": {"start": {"HSE06": 0.12, "HISS": 0.07, "LC-ωPBE": 0.09, "r²SCAN": -0.06, "r²SCAN+rVV10": -0.3, "RPBE": 0.73}, "top": {"HSE06": 0.9, "HISS": 0.9, "LC-ωPBE": 0.88, "r²SCAN": 0.72, "r²SCAN+rVV10": 0.48, "RPBE": 1.48}, "end": {"HSE06": 0.58, "HISS": 0.49, "LC-ωPBE": 0.41, "r²SCAN": 0.49, "r²SCAN+rVV10": 0.25, "RPBE": 1.26}}, "agreement_of_the_functionals": {"spread_of_the_barrier": "0.08 eV, or 10% of HSE06's barrier", "all_give_the_reaction_energy_one_sign": true}, "paths": {"HSE06": {"distance_along_it_angstrom": [0.0, 1.77, 3.78, 5.61, 7.6, 9.66, 11.18], "uncorrected_energy_eV": [0.0, -1.21, -1.28, -0.92, -0.34, 0.78, 0.46], "lengths_angstrom": {"Ge3–Ge11": [2.45, 2.5, 2.5, 2.46, 2.44, 2.49, 2.92], "Ge3–O216": [2.34, 1.82, 1.83, 1.83, 1.81, 1.77, 1.78], "Ge11–H218": [3.63, 3.79, 3.8, 3.6, 3.13, 2.14, 1.58], "O95–Hf177": [3.21, 3.11, 2.74, 2.94, 2.76, 2.81, 2.73], "O102–Hf162": [2.55, 2.58, 2.63, 2.63, 2.68, 2.73, 2.87], "O108–Hf185": [2.47, 3.3, 3.39, 3.56, 3.61, 3.28, 3.48], "O115–Hf197": [3.18, 3.14, 2.45, 2.92, 2.59, 2.69, 2.58], "Hf119–O125": [2.43, 2.98, 3.13, 3.06, 3.05, 3.05, 3.01], "Hf119–O190": [2.58, 3.03, 3.56, 3.37, 3.54, 3.49, 3.47], "O125–Hf166": [2.35, 2.5, 2.58, 2.46, 2.59, 2.57, 2.84], "Hf128–O196": [2.4, 2.67, 3.11, 3.04, 3.11, 3.03, 2.96], "O130–Hf197": [2.39, 2.45, 2.99, 2.53, 2.94, 2.83, 3.12], "Hf131–O143": [2.27, 2.36, 2.94, 2.68, 2.92, 2.84, 2.86], "Hf131–O198": [2.86, 2.27, 2.19, 2.2, 2.2, 2.2, 2.21], "O150–Hf202": [2.42, 2.75, 3.15, 3.07, 3.21, 3.19, 3.21], "O151–Hf177": [2.27, 2.67, 3.19, 3.02, 3.18, 3.14, 3.17], "Hf153–O198": [2.37, 2.98, 3.19, 3.14, 3.23, 3.21, 3.19], "Hf185–O216": [3.07, 2.64, 2.58, 2.44, 2.4, 2.35, 2.36], "O216–H218": [1.01, 1.8, 1.82, 2.42, 2.66, 2.56, 2.73]}}, "r²SCAN": {"distance_along_it_angstrom": [0.0, 1.5, 3.28, 5.32, 7.31, 9.29, 10.46], "uncorrected_energy_eV": [0.0, -1.21, -0.86, -0.27, -0.57, 0.78, 0.54], "lengths_angstrom": {"Ge3–Ge11": [2.45, 2.49, 2.46, 2.45, 2.43, 2.47, 2.86], "Ge3–O216": [2.34, 1.83, 1.83, 1.83, 1.8, 1.77, 1.78], "Ge11–H218": [3.64, 3.79, 3.57, 3.15, 3.11, 2.06, 1.58], "O108–Hf185": [2.48, 3.3, 3.56, 3.62, 3.54, 3.23, 3.38], "Hf119–O125": [2.49, 2.96, 2.98, 3.07, 3.0, 3.0, 3.02], "Hf153–O198": [2.43, 2.97, 3.0, 3.16, 3.06, 3.06, 3.05], "Hf185–O216": [3.01, 2.58, 2.41, 2.31, 2.43, 2.36, 2.38], "O216–H218": [1.03, 1.83, 2.49, 2.54, 2.65, 2.57, 2.73]}}}, "hydrogen's_vibrations_in_r²SCAN": {"moving_atoms_with_all_others_held": ["H218"], "harmonic_modes_per_cm": {"start": [925, 1293, 2520], "top": ["126i", 589, 1075], "end": [456, 736, 1741]}, "zero_point_energy_to_add_eV": {"barrier": {"H": -0.191, "D": -0.135}, "reverse_barrier": {"H": -0.079, "D": -0.056}, "reaction_energy": {"H": -0.112, "D": -0.079}}}, "electrons_in_HSE06": {"gap of Ge, eV": 0.67, "start": {"iao_charges": {"O216": -0.73, "H217": 0.38, "H218": 0.38, "Ge3": 0.53}, "hirshfeld_spins": {"Ge3": 0.28, "Ge16": 0.1, "Ge11": 0.08, "O100": 0.07}, "localised orbitals over the valence edge of Ge": [{"eV": 0.19, "spin": "up", "filling": 1.0, "largest_shares": {"Ge3": 0.26, "Ge16": 0.09, "Ge11": 0.08, "O100": 0.06}}]}, "top": {"iao_charges": {"O216": -0.74, "H217": 0.37, "H218": -0.08, "Ge3": 0.72}, "hirshfeld_spins": {"Ge3": 0.18, "H218": 0.17, "Ge11": 0.12, "Ge17": 0.1}, "localised orbitals over the valence edge of Ge": [{"eV": 0.05, "spin": "down", "filling": 0.0, "largest_shares": {"H218": 0.19, "Ge3": 0.13, "Ge11": 0.11, "Ge17": 0.1}}]}, "end": {"iao_charges": {"O216": -0.74, "H217": 0.38, "H218": -0.05, "Ge3": 0.77}, "hirshfeld_spins": {"Ge3": 0.27, "Ge16": 0.17, "O100": 0.07}, "localised orbitals over the valence edge of Ge": [{"eV": -0.47, "spin": "up", "filling": 1.0, "largest_shares": {"Ge3": 0.16, "Ge16": 0.11, "O100": 0.04, "H218": 0.04}}, {"eV": 0.44, "spin": "down", "filling": 0.0, "largest_shares": {"Ge3": 0.2, "Ge16": 0.15, "O100": 0.06, "H218": 0.06}}]}}, "ends_in_HSE06": {"start": [{"atom": "O216", "bonds_angstrom": {"H217": 0.984, "H218": 1.009}, "bond_angles_degrees": [99.9]}, {"atom": "H217", "bonds_angstrom": {"O216": 0.984}}, {"atom": "H218", "bonds_angstrom": {"O216": 1.009}}, {"atom": "Ge3", "bonds_angstrom": {"O100": 1.91, "Ge11": 2.454, "Ge16": 2.494}, "bond_angles_degrees": [115.9, 116.6, 127.5]}], "end": [{"atom": "O216", "bonds_angstrom": {"H217": 1.02, "Ge3": 1.783, "Hf185": 2.361}, "bond_angles_degrees": [103.2, 125.0, 131.3]}, {"atom": "H217", "bonds_angstrom": {"O216": 1.02}}, {"atom": "H218", "bonds_angstrom": {"Ge11": 1.581}}, {"atom": "Ge3", "bonds_angstrom": {"O216": 1.783, "O100": 1.91, "Ge16": 2.648}, "bond_angles_degrees": [81.2, 125.7, 125.7]}]}, "near_atoms_in_HSE06_angstrom": {"start": {"H218": [0.0, 0.42, -2.18], "Ge3": [-1.89, 1.03, 0.15], "Ge11": [0.21, 1.78, 1.17], "H217": [-1.37, -0.25, -2.2], "O216": [-0.97, 0.62, -1.96], "Ge20": [1.63, 0.24, 2.45], "O168": [1.2, -0.25, -2.92], "Ge16": [-2.69, -1.22, 0.86], "O104": [2.3, 2.21, -1.41], "Ge2": [1.55, 3.24, -0.25], "O209": [-1.4, -1.93, -2.55], "O100": [-2.73, 2.24, -1.07], "Hf149": [0.44, -2.05, -3.22], "Hf182": [2.68, 1.18, -3.1], "Ge17": [-1.14, 3.14, 2.68], "O102": [0.49, 4.48, -1.03], "Ge24": [-4.03, 0.24, 2.4], "Hf185": [-2.71, 2.88, -3.08], "O161": [1.37, 2.12, -4.34], "O114": [-2.15, 1.41, -4.34], "O213": [-0.79, 3.5, -3.54], "Ge6": [-3.92, 3.37, -0.21], "Hf112": [-3.07, -2.37, -3.6], "O212": [-4.29, -0.74, -3.21], "O215": [-0.39, -2.01, -5.14], "Hf147": [-0.46, 2.18, -5.23], "Hf162": [0.08, 5.34, -3.4], "O108": [-4.07, 4.38, -1.66], "Hf131": [-1.44, -1.0, -6.72], "O198": [-1.97, -3.81, -6.73], "Hf153": [-2.76, 5.47, -5.9], "O143": [0.18, -2.31, -7.64], "Hf119": [-2.88, 2.66, -7.68], "O150": [-2.18, -1.62, -8.49], "Hf166": [-0.1, 4.46, -8.02], "O190": [-0.47, 2.46, -8.6], "Hf128": [4.66, 2.5, -8.08], "Hf202": [-3.36, -3.72, -8.19], "O125": [-2.39, 5.01, -8.05], "O151": [-2.58, 3.14, -9.78], "Hf197": [-0.19, -3.47, -9.36], "O130": [1.72, -2.08, -9.75], "Hf177": [-0.83, 1.95, -10.61], "O115": [-0.59, 4.81, -10.08], "O196": [5.02, 2.54, -10.46], "O95": [1.52, 0.71, -12.42]}, "top, those over 0.1 Å from the start": {"H218": [0.0, 0.0, 0.0], "Ge3": [-1.53, 0.76, -0.36], "H217": [-0.29, 0.56, -2.39], "O216": [-1.11, 1.07, -2.05], "O168": [0.94, -0.16, -2.87], "Ge16": [-2.76, -1.09, 0.82], "O209": [-1.41, -2.1, -2.58], "O100": [-2.86, 2.29, -1.01], "Hf149": [0.37, -2.03, -3.3], "Hf182": [2.54, 1.1, -3.04], "Ge17": [-1.24, 3.16, 2.69], "O102": [0.4, 4.4, -1.0], "Hf185": [-2.56, 2.63, -3.04], "O114": [-2.15, 1.32, -4.48], "O213": [-0.8, 3.49, -3.71], "Ge6": [-4.02, 3.38, -0.14], "Hf112": [-3.15, -2.47, -3.48], "O212": [-4.4, -0.81, -3.09], "O215": [-0.24, -1.89, -5.27], "Hf147": [-0.44, 2.11, -5.34], "Hf162": [-0.05, 5.38, -3.51], "O108": [-4.45, 4.64, -1.28], "Hf131": [-1.62, -0.99, -6.71], "O198": [-1.88, -3.17, -6.87], "Hf153": [-2.9, 5.38, -5.69], "O143": [0.38, -2.57, -7.99], "Hf119": [-3.25, 2.52, -7.37], "O150": [-2.0, -1.0, -8.61], "Hf166": [-0.21, 4.31, -7.99], "O190": [-0.12, 2.46, -8.91], "Hf128": [4.61, 2.43, -7.87], "Hf202": [-3.33, -3.84, -8.07], "O125": [-2.51, 5.46, -7.79], "O151": [-2.64, 3.27, -9.16], "Hf197": [-0.11, -3.82, -9.54], "O130": [2.11, -2.12, -9.99], "Hf177": [-0.48, 1.73, -10.84], "O115": [-0.6, 4.93, -10.02], "O196": [5.16, 2.63, -10.84]}, "end, those over 0.1 Å from the start": {"H218": [-0.14, 0.45, 0.45], "Ge3": [-1.96, 1.11, -0.36], "Ge11": [0.38, 1.68, 1.29], "H217": [-0.38, 0.66, -2.26], "O216": [-1.18, 1.22, -1.96], "Ge20": [1.77, 0.21, 2.63], "O168": [0.89, -0.11, -2.82], "Ge16": [-2.73, -1.12, 0.84], "O209": [-1.39, -2.08, -2.58], "O100": [-3.11, 2.4, -1.16], "Hf149": [0.38, -1.98, -3.3], "Hf182": [2.52, 1.11, -3.05], "Ge17": [-1.21, 3.03, 2.6], "O102": [0.39, 4.31, -0.93], "Hf185": [-2.58, 2.7, -3.14], "O114": [-2.13, 1.35, -4.52], "O213": [-0.82, 3.55, -3.78], "Ge6": [-4.17, 3.52, -0.16], "Hf112": [-3.15, -2.44, -3.47], "O212": [-4.42, -0.79, -3.1], "O215": [-0.25, -1.87, -5.27], "Hf147": [-0.43, 2.14, -5.39], "Hf162": [-0.03, 5.42, -3.54], "O108": [-4.61, 4.8, -1.25], "Hf131": [-1.64, -0.97, -6.72], "O198": [-1.91, -3.16, -6.9], "Hf153": [-2.91, 5.41, -5.7], "O143": [0.36, -2.57, -8.0], "Hf119": [-3.2, 2.55, -7.39], "O150": [-2.02, -1.0, -8.62], "Hf166": [-0.08, 4.3, -8.11], "O190": [-0.11, 2.43, -8.97], "Hf128": [4.63, 2.42, -7.88], "Hf202": [-3.4, -3.85, -8.05], "O125": [-2.64, 5.48, -7.81], "O151": [-2.62, 3.26, -9.19], "Hf197": [-0.23, -3.86, -9.48], "O130": [2.22, -2.0, -9.99], "Hf177": [-0.45, 1.71, -10.89], "O115": [-0.61, 5.01, -10.07], "O196": [5.17, 2.6, -10.79]}}, "other_routes_in_r²SCAN": ["Its top lies 0.09 eV under the given one's, and in it Ge3–O216 doesn't change as named.", "Its top lies 0.06 eV over the given one's."], "run_times": ["r²SCAN relaxation in our DFT code (215 atoms): 202 s on 16 vCPUs (AMD EPYC).", "r²SCAN single point with a search for lower states in our DFT code, 2 runs (214 to 215 atoms): 225 to 233 s each on 32 vCPUs (AMD EPYC).", "sketches of the reaction's routes from a model of springs: 5 s on 2 vCPUs (AMD EPYC).", "searches for saddles and their ends with a learned potential, and not DFT (217 atoms): 200 s on one shared H100.", "r²SCAN single point in our DFT code, 8 runs (217 atoms): 154 to 482 s each on 16 vCPUs (AMD EPYC, Intel Xeon).", "r²SCAN relaxation of a reaction's end in our DFT code, 20 runs (214 to 217 atoms): 378 to 1,909 s each on 16 vCPUs (AMD EPYC, AMD EPYC 9755, Intel Xeon, Intel Xeon 6975P-C).", "search of the reaction's routes with the learned potential PET-MAD (217 atoms): 903 s on 16 vCPUs (AMD EPYC).", "r²SCAN elastic band in our DFT code, 3 runs (217 atoms): 4,693 to 11,353 s each on 32 vCPUs (AMD EPYC, Intel Xeon).", "r²SCAN relaxation of a reaction's end in our DFT code, 2 runs (217 atoms): 17 to 18 s each on one H100.", "r²SCAN single point with a search for lower states in our DFT code, 3 runs (217 atoms): 19 to 21 s each on one H100.", "HSE06 relaxation in our DFT code (215 atoms): 27 s on one H200.", "HSE06 single point with a search for lower states in our DFT code, 2 runs (214 to 215 atoms): 54 to 64 s each on one H200.", "HSE06 relaxation of a reaction's end in our DFT code, 3 runs (217 atoms): 42 to 60 s each on one H100.", "HSE06 elastic band in our DFT code (217 atoms): 640 s on one H100.", "HSE06 single point with a search for lower states in our DFT code, 3 runs (217 atoms): 70 to 82 s each on one H100.", "HSE06 relaxation of a reaction's end in our DFT code (214 atoms): 33 s on one H200.", "HISS single point with a search for lower states in our DFT code, 3 runs (217 atoms): 80 to 99 s each on one H100.", "HISS single point with a search for lower states in our DFT code, 2 runs (214 to 215 atoms): 70 to 97 s each on one H200.", "RPBE single point with a search for lower states in our DFT code, 3 runs (217 atoms): 16 to 18 s each on one H100.", "RPBE single point with a search for lower states in our DFT code, 2 runs (214 to 215 atoms): 136 to 189 s each on 32 vCPUs (AMD EPYC, Intel Xeon).", "r²SCAN+rVV10 single point with a search for lower states in our DFT code, 3 runs (217 atoms): 20 to 23 s each on one H100.", "r²SCAN+rVV10 single point with a search for lower states in our DFT code, 2 runs (214 to 215 atoms): 213 to 372 s each on 32 vCPUs (AMD EPYC, Intel Xeon).", "LC-ωPBE single point with a search for lower states in our DFT code, 3 runs (217 atoms): 132 to 233 s each on one H100.", "LC-ωPBE single point with a search for lower states in our DFT code, 2 runs (214 to 215 atoms): 118 s each on one H200.", "r²SCAN displacements of hydrogen in our DFT code, 3 runs (217 atoms): 1,289 to 1,624 s each on 16 vCPUs (AMD EPYC 9755)."]}